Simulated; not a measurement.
{"formula": "K6FeF12", "space_group": "R-3", "property": "orbital make-up of the electronic states", "method": {"name": "r²SCAN+U (U = 2.5 eV on Fe), with Löwdin's projections of the states", "program": "our DFT code", "known_error": "In our tests on eleven compounds of Cr to Ni, VASP's U, which acts on other orbitals than our DFT code's, gave the d states 1 to 9 points more of the valence edge, in one made the lowest empty state another band's, and moved the d states' centre up by up to 0.4 eV and the anion's p down by up to 0.6 in the five where those were compared, while another choice of orbitals often changes a share by 10 to 60% of itself."}, "notes": ["Our DFT code projects the states on free atoms' orbitals, made orthogonal by Löwdin's method, and our own script averages over energy, so counts and shares are approximate.", "A shell's centre is the mean energy of the middle 80% of its filled states, over all its element's atoms, and its marks are the means around their 10% and 90% points. Its count includes its share of the bonds, so a formally empty shell has one too.", "What a shell has below the lowest energy that is counted, as in the 2s bands of N, O and F, is left out, so its count can be short.", "Energies are from the valence-band top, and states are counted down to −12 eV, or −17 for K 3p. A shell may have gaps between its marks, so its centre is a mean and needn't be a level. Weight in a distant band can pull a mark far out, and the centre too.", "The U lowers the filled states of the shell that it acts on and raises the empty ones, so these figures depend on its size.", "The shares of the highest filled and the lowest empty state are means over any states that are degenerate with them. Those within 0.3 eV can differ, since a flatter band nearby can outweigh that state.", "The rest of the states lies in shells that aren't named, such as most elements' outer s, or in no orbital, as between the atoms. Most metals' empty p shells aren't projected on, so their neighbours' counts and shares take in part of that weight.", "The remaining notes are on the crystal's structure and ground state.", "In our tests on five chlorides and bromides, the gap in r²SCAN with a U was up to 1.5 eV too narrow. We have tested no fluoride, whose gap may be several eV too narrow.", "r²SCAN+U can choose the wrong magnetic order, or give one to a crystal that really has none."], "caution": "The crystal's structure or ground state is in some doubt; see the notes after the results.", "structure": {"cell": {"a": 10.874, "c": 10.202}, "sites": [["K", "18f", 0.0569, 0.4841, 0.327], ["Fe", "3a", 0, 0, 0], ["F", "18f", 0.0355, 0.1648, 0.8944], ["F", "18f", 0.0682, 0.4935, 0.059]], "relaxed_in": "r²SCAN+U (U = 2.5 eV on Fe)", "starting_structure": "a calculated one from the Alexandria database"}, "values": {"filled_shells": {"K 3p": {"electrons_per_atom": 6.0, "centre_eV": -10.47, "lower_mark_eV": -10.6, "upper_mark_eV": -10.4}, "Fe 3d": {"electrons_per_atom": 5.5, "centre_eV": -4.85, "lower_mark_eV": -5.8, "upper_mark_eV": -1.0}, "F 2p": {"electrons_per_atom": 5.6, "centre_eV": -2.14, "lower_mark_eV": -3.7, "upper_mark_eV": -1.1}}, "shares_within_0.3_eV_of_the_valence_band_top_percent": {"F 2p": 73, "Fe 3d": 24, "the rest": 2}, "shares_within_0.3_eV_of_the_conduction_band_bottom_percent": {"F 2p": 97, "the rest": 3}, "shares_of_the_highest_filled_state_percent": {"F 2p": 74, "Fe 3d": 24, "the rest": 2}, "shares_of_the_lowest_empty_state_percent": {"F 2p": 94, "the rest": 6}, "other_spins_edge_below_the_valence_band_top_eV": 0.84, "other_spins_edge_above_the_conduction_band_bottom_eV": 3.43, "top_and_bottom_have_opposite_spins": false}, "ground_state": {"method": "r²SCAN+U", "program": "our DFT code", "energy_above_hull_meV_per_atom": 45, "magnetic_order": "ferrimagnetic", "kind_of_order_is_decided_in_this_method": false}, "notes_on_the_results": {"notes": ["The highest energy at which K 3p holds most of the states is −10.34 eV, and the next band begins 4.50 eV above that.", "The remaining notes are on the crystal's structure and ground state.", "The magnetic order is undecided, since the lowest states are too close to rank with confidence."]}, "run_times": {"this_property": ["Our DFT code, r²SCAN+U single point with density of states (19 atoms, 5×5×5 k-mesh, 8×8×8 k-mesh for the density of states, spin-polarised): 2.5 min on 16 vCPUs (Intel Xeon)."]}}